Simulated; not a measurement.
{"material": "amorphous SiO₂/largely crystalline HfO₂ with an oxide layer of Ag, at 10.9×10¹⁴ cations/cm²", "family": "thinner and thicker dipole layers between amorphous silica and largely crystalline hafnia", "design": {"dopant": "Ag", "codopant": null, "share": 50, "cations": 12}, "added_cations_1e14_per_cm2": {"Ag": 10.88}, "method": "Learned potentials made this structure. NEP89 quenched the two films, and PET-MAD relaxed them, and then, with every mass set to 25 u, melted the middle of the stack at 5000 K, held it at 3200 K for 4.5 ps, cooled it to 1400 K in 9 ps and then to 100 K, and relaxed it. r²SCAN at 500 eV (PAW, Γ point, dipole correction) then relaxed it for up to 12 steps, towards 0.12 eV/Å. Atoms tagged 0 stayed where the potentials put them, and those tagged 2 moved as one body. The undoped stacks' and crystalline oxides' values were calculated beforehand in the DFT code, with the same PAW files. A threshold shift is the vacuum step of a blank, which is the same stack with a layer of HfO₂, less this stack's. The blank's layer has as many cations as this one. What HSE06 adds to the blank is taken from a blank with eight. No cell was tested for whether bonds still join the silica to the hafnia.", "check_against_measurements": "At this dose the method failed its check. With La, Al and Y, mean shifts from the blank were 0.37 V off, where predicting no shift gives 0.29, though the three came out in the measured order. From the stack with no layer, which wasn't the check's zero, they were 0.20 V off. The measured values were interpolated or scaled from other doses, and the other elements and quantities are unchecked at this one. No measured shift was compared for Ag.", "limits": "There is no silicon channel, gate metal or fixed charge, and the layer was put at the interface by hand. The potentials have no explicit long-range electrostatics. PET-MAD's energies favour large dipoles more than r²SCAN's do, so it probably exaggerates differences between layers. The slab's free faces can set its gap. The melt's height is fixed by an assumed volume for each oxide, which the added thickness mostly repeats.", "note": "This is one small glass. Its step scatters from glass to glass by 0.6 to 1.2 V, depending on the layer, so only the mean of many is a prediction. A state's shares are as the DFT code divides it among the atoms, and another division would give other shares.", "zero_of_the_shifts": "The blank only adds HfO₂ to HfO₂, which should shift nothing, yet its vacuum step lies 0.41 ± 0.05 V from that of the stack with no layer, for an unknown cause. So the zero of these shifts is unsure by about that much, and those from the blank were mostly more negative than the measured ones.", "threshold_shift_of_all_cells_V": {"mean": -1.134, "standard_error": 0.082, "cells": 111, "mean_from_the_stack_with_no_layer": -0.73}, "r2SCAN": {"vacuum_step_hafnia_less_silica_eV": -0.63, "slab_gap_eV": 0.901, "highest_filled_state_shares": {"O": 0.43, "Si": 0.01, "Hf": 0.02, "Ag": 0.55}, "lowest_empty_state_shares": {"O": 0.34, "Si": 0.01, "Hf": 0.02, "Ag": 0.64}, "threshold_shift_V": -1.175, "largest_force_left_eV_per_angstrom": 0.101, "dopants": {"Ag": {"effective_coordination_number": 2.35, "oxygen_bond_angstrom": 2.223, "share_of_its_oxygens_on_Si": 0.33, "share_of_its_oxygens_on_Hf": 0.61}}, "Si_O_Si_bridges": 46, "oxygens_on_one_Si": 4, "O_O_bonds": 0}, "structure_from_the_learned_potentials": {"cell_angstrom": [10.5, 10.5, 29.0], "elements": "O O Si O O O O Si O O O Si O O O Si O Si Si O O O O O O O Si O Si Si O O O Si O O Si O Si O Si O O O O Si O O Si O Si O O O O Si O O Si O O Si Si O O Si Si O Si Si O O O O Hf O O O O O O O O O Hf Hf O Hf Hf O O Hf O Hf O O O Hf O Hf Hf O O O O O O Hf Hf O O O Hf Hf O O Hf O Hf O O Hf O O O Hf O O O O Hf Hf O Hf O O O Hf O O O O Hf Hf O Ag O Ag O O Ag Ag O Ag Ag Ag Ag Ag O Ag Ag Ag", "tags": "100010011000011001001011001001101010111110011001111100111000010011110011221211122212221211122112112121212221221112121211222212211112221121112121111111111111111111", "positions_angstrom": [[6.379, 9.029, 9.715], [10.329, 9.98, 5.246], [3.38, 1.358, 5.95], [6.757, 5.049, 8.143], [0.602, 9.238, 9.789], [6.169, 8.656, 5.446], [4.841, 9.188, 7.629], [3.333, 9.189, 11.73], [10.418, 1.604, 12.853], [3.032, 5.545, 5.021], [8.821, 7.913, 5.322], [7.364, 7.682, 5.99], [7.902, 3.769, 6.174], [8.308, 7.339, 9.893], [3.195, 1.956, 10.149], [0.332, 0.782, 6.065], [10.494, 8.426, 7.355], [4.227, 2.038, 8.914], [10.331, 9.633, 8.444], [9.469, 2.91, 8.171], [7.819, 1.179, 12.072], [4.723, 3.605, 8.771], [5.932, 5.179, 10.729], [5.27, 0.807, 9.218], [10.488, 4.592, 6.466], [1.016, 7.548, 5.056], [10.119, 3.759, 9.475], [3.54, 8.05, 5.684], [9.413, 3.357, 6.61], [6.61, 5.158, 12.249], [7.139, 3.647, 12.57], [0.295, 0.471, 7.668], [0.218, 2.802, 10.628], [10.304, 8.426, 5.724], [4.17, 8.25, 12.726], [1.853, 0.997, 5.629], [0.289, 8.752, 11.308], [7.949, 6.109, 12.187], [3.567, 1.737, 11.709], [10.283, 7.172, 11.428], [9.171, 0.546, 12.857], [9.912, 2.078, 5.742], [6.963, 6.157, 5.686], [6.901, 2.896, 10.087], [0.874, 4.644, 8.936], [3.625, 4.202, 5.788], [1.872, 6.428, 7.187], [1.767, 8.736, 11.953], [7.719, 8.517, 9.004], [3.818, 9.208, 10.158], [6.119, 4.207, 9.42], [9.697, 9.73, 11.993], [3.558, 1.579, 7.556], [3.666, 2.724, 5.098], [5.151, 2.117, 11.959], [5.021, 9.692, 9.164], [3.41, 0.232, 12.245], [4.324, 0.111, 5.482], [2.386, 6.914, 5.703], [5.187, 4.408, 6.155], [7.48, 7.823, 7.589], [8.96, 6.332, 10.928], [4.714, 9.126, 6.027], [2.556, 3.998, 7.011], [9.174, 4.888, 10.2], [6.771, 2.358, 11.655], [0.734, 2.837, 12.19], [2.374, 2.591, 12.422], [6.7, 4.818, 6.532], [1.29, 4.928, 7.423], [5.595, 5.559, 13.443], [8.755, 9.75, 8.84], [6.425, 5.806, 23.914], [1.175, 8.56, 22.154], [3.008, 3.393, 18.437], [1.166, 5.832, 21.962], [4.483, 7.446, 18.103], [4.81, 2.233, 18.26], [4.76, 4.726, 18.288], [4.678, 8.562, 22.142], [4.677, 0.586, 21.957], [6.425, 0.556, 23.91], [0.031, 7.665, 15.14], [2.922, 5.807, 23.908], [9.927, 9.68, 22.451], [8.173, 1.842, 23.547], [2.889, 4.684, 20.168], [8.174, 7.091, 23.544], [1.186, 0.917, 19.834], [8.217, 9.966, 18.286], [1.126, 2.344, 18.274], [4.675, 1.844, 23.541], [4.673, 3.31, 22.152], [4.742, 0.818, 19.822], [6.421, 4.697, 20.313], [9.924, 8.244, 23.979], [6.369, 7.197, 19.844], [8.151, 0.78, 19.834], [6.422, 8.247, 23.966], [4.616, 6.122, 19.773], [4.674, 7.096, 23.536], [9.953, 7.207, 20.184], [6.422, 2.997, 23.975], [2.974, 1.97, 19.935], [1.17, 3.307, 22.151], [9.922, 5.802, 23.914], [8.18, 8.556, 22.154], [9.921, 8.683, 18.773], [9.92, 4.426, 22.444], [9.921, 2.995, 23.972], [3.136, 3.251, 16.296], [6.551, 8.458, 16.354], [8.166, 6.118, 19.812], [2.921, 4.428, 22.444], [9.859, 9.943, 20.352], [2.928, 8.246, 23.965], [2.897, 8.816, 18.518], [9.928, 0.554, 23.923], [9.909, 3.435, 18.704], [1.143, 7.577, 18.297], [2.922, 2.996, 23.971], [2.928, 9.679, 22.44], [8.18, 0.581, 21.966], [4.676, 5.831, 21.959], [9.957, 4.673, 20.293], [1.173, 1.843, 23.543], [2.929, 0.555, 23.908], [8.321, 7.47, 18.289], [2.734, 9.43, 16.486], [6.482, 9.955, 20.268], [6.45, 3.443, 18.727], [6.424, 4.428, 22.446], [8.171, 3.303, 22.151], [1.171, 7.093, 23.543], [4.746, 9.946, 18.369], [2.916, 7.256, 20.052], [8.172, 5.831, 21.962], [1.212, 6.121, 19.835], [8.185, 2.204, 18.135], [2.91, 9.98, 20.245], [1.17, 0.584, 21.962], [8.933, 0.102, 14.377], [6.431, 9.679, 22.44], [6.426, 8.645, 18.328], [1.021, 10.065, 18.39], [0.209, 6.146, 13.758], [0.457, 4.21, 12.947], [2.98, 1.065, 16.285], [8.175, 4.683, 18.364], [1.063, 4.836, 18.195], [0.65, 6.128, 16.483], [4.525, 4.248, 14.902], [9.882, 1.974, 20.095], [8.543, 8.142, 15.625], [1.765, 4.083, 14.814], [8.526, 0.949, 16.287], [5.969, 7.105, 14.902], [3.622, 8.872, 14.711], [6.492, 2.002, 20.129], [3.082, 6.367, 13.546], [0.592, 9.824, 15.584], [3.556, 6.464, 16.321]]}, "structure_after_r2SCAN": {"cell_angstrom": [10.5, 10.5, 29.0], "elements": "O O Si O O O O Si O O O Si O O O Si O Si Si O O O O O O O Si O Si Si O O O Si O O Si O Si O Si O O O O Si O O Si O Si O O O O Si O O Si O O Si Si O O Si Si O Si Si O O O O Hf O O O O O O O O O Hf Hf O Hf Hf O O Hf O Hf O O O Hf O Hf Hf O O O O O O Hf Hf O O O Hf Hf O O Hf O Hf O O Hf O O O Hf O O O O Hf Hf O Hf O O O Hf O O O O Hf Hf O Ag O Ag O O Ag Ag O Ag Ag Ag Ag Ag O Ag Ag Ag", "tags": "100010011000011001001011001001101010111110011001111100111000010011110011221211122212221211122112112121212221221112121211222212211112221121112121111111111111111111", "positions_angstrom": [[6.373, 9.039, 9.713], [10.329, 9.98, 5.246], [3.38, 1.358, 5.95], [6.757, 5.049, 8.143], [0.623, 9.27, 9.776], [6.169, 8.656, 5.446], [4.841, 9.188, 7.629], [3.332, 9.206, 11.681], [10.536, 1.402, 12.661], [3.032, 5.545, 5.021], [8.821, 7.913, 5.322], [7.364, 7.682, 5.99], [7.902, 3.769, 6.174], [8.293, 7.347, 9.879], [3.196, 1.947, 10.127], [0.332, 0.782, 6.065], [10.494, 8.426, 7.355], [4.236, 2.039, 8.906], [10.331, 9.633, 8.444], [9.469, 2.91, 8.171], [7.848, 1.187, 11.97], [4.723, 3.605, 8.771], [5.979, 5.201, 10.698], [5.296, 0.821, 9.194], [10.488, 4.592, 6.466], [1.016, 7.548, 5.056], [10.134, 3.749, 9.448], [3.54, 8.05, 5.684], [9.413, 3.357, 6.61], [6.682, 5.184, 12.199], [7.14, 3.652, 12.534], [0.295, 0.471, 7.668], [0.235, 2.778, 10.57], [10.304, 8.426, 5.724], [4.184, 8.229, 12.618], [1.853, 0.997, 5.629], [0.297, 8.722, 11.272], [8.056, 6.084, 12.142], [3.571, 1.756, 11.688], [10.369, 7.124, 11.278], [9.181, 0.501, 12.718], [9.912, 2.078, 5.742], [6.963, 6.157, 5.686], [6.911, 2.902, 10.048], [0.894, 4.641, 8.934], [3.625, 4.202, 5.788], [1.872, 6.428, 7.187], [1.766, 8.758, 11.932], [7.711, 8.529, 8.999], [3.79, 9.252, 10.106], [6.123, 4.21, 9.407], [9.613, 9.613, 11.93], [3.558, 1.579, 7.556], [3.666, 2.724, 5.098], [5.161, 2.12, 11.919], [5.024, 9.709, 9.15], [3.407, 0.248, 12.217], [4.324, 0.111, 5.482], [2.386, 6.914, 5.703], [5.187, 4.408, 6.155], [7.48, 7.823, 7.589], [9.01, 6.325, 10.844], [4.714, 9.126, 6.027], [2.556, 3.998, 7.011], [9.172, 4.88, 10.125], [6.779, 2.367, 11.61], [0.725, 2.763, 12.132], [2.374, 2.635, 12.377], [6.7, 4.818, 6.532], [1.29, 4.928, 7.423], [5.726, 5.715, 13.36], [8.754, 9.755, 8.833], [6.493, 6.442, 23.491], [1.243, 9.196, 21.73], [3.05, 3.994, 18.108], [1.235, 6.468, 21.539], [4.585, 8.086, 17.764], [4.866, 2.863, 17.883], [4.805, 5.363, 17.862], [4.747, 9.198, 21.719], [4.746, 1.223, 21.534], [6.494, 1.192, 23.486], [0.097, 7.909, 14.545], [2.991, 6.444, 23.485], [9.996, 10.316, 22.028], [8.242, 2.479, 23.123], [2.975, 5.307, 19.784], [8.242, 7.728, 23.121], [1.232, 1.516, 19.417], [8.273, 10.555, 17.877], [1.182, 2.936, 17.868], [4.743, 2.481, 23.117], [4.742, 3.947, 21.728], [4.809, 1.425, 19.395], [6.478, 5.324, 19.878], [9.993, 8.881, 23.555], [6.468, 7.819, 19.436], [8.208, 1.386, 19.417], [6.491, 8.883, 23.542], [4.701, 6.746, 19.388], [4.743, 7.733, 23.112], [10.021, 7.834, 19.781], [6.491, 3.633, 23.552], [3.022, 2.577, 19.553], [1.239, 3.944, 21.728], [9.99, 6.439, 23.491], [8.249, 9.193, 21.73], [9.989, 9.286, 18.368], [9.988, 5.063, 22.021], [9.99, 3.631, 23.548], [3.167, 3.705, 15.983], [6.611, 8.886, 15.947], [8.248, 6.726, 19.387], [2.99, 5.064, 22.021], [9.934, 10.58, 19.924], [2.996, 8.882, 23.542], [2.968, 9.403, 18.122], [9.996, 1.19, 23.5], [9.971, 4.034, 18.288], [1.198, 8.166, 17.879], [2.991, 3.632, 23.548], [2.996, 10.315, 22.017], [8.249, 1.217, 21.543], [4.744, 6.468, 21.535], [10.037, 5.301, 19.852], [1.241, 2.479, 23.12], [2.998, 1.191, 23.484], [8.411, 8.063, 17.862], [2.729, 9.94, 16.1], [6.537, 10.581, 19.841], [6.515, 4.052, 18.305], [6.493, 5.064, 22.022], [8.24, 3.94, 21.728], [1.24, 7.73, 23.119], [4.813, 10.577, 17.916], [2.975, 7.869, 19.647], [8.24, 6.467, 21.539], [1.28, 6.741, 19.43], [8.25, 2.812, 17.708], [2.978, 10.598, 19.815], [1.239, 1.221, 21.539], [8.939, 0.207, 14.273], [6.5, 10.316, 22.017], [6.489, 9.23, 17.906], [1.081, 10.667, 17.968], [-0.126, 6.034, 13.617], [0.232, 4.037, 12.944], [2.966, 1.548, 15.976], [8.247, 5.29, 17.941], [1.212, 5.427, 17.803], [0.888, 6.66, 16.048], [4.46, 4.612, 14.613], [9.926, 2.601, 19.673], [8.642, 8.4, 15.243], [1.592, 4.183, 14.668], [8.616, 1.521, 15.933], [6.101, 7.388, 14.625], [3.826, 9.12, 14.567], [6.573, 2.626, 19.703], [2.603, 6.767, 13.623], [0.599, 10.174, 15.257], [3.782, 6.786, 16.125]]}, "run_times": ["melt and quench of 2 cells with the learned potential PET-MAD, 64 runs (162 atoms): 2,714 to 6,648 s each on 4 vCPUs (AMD EPYC, Intel Xeon).", "r²SCAN relaxation, 126 runs (162 atoms): 126 to 1,139 s each on 16 vCPUs (AMD EPYC, Intel Xeon).", "HSE06 single point, 3 runs (162 atoms): 479 to 527 s each on 16 vCPUs (AMD EPYC)."]}